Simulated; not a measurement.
{"formula": "Ca2ThH8", "space_group": "Immm", "property": "Bader charges", "method": {"name": "r²SCAN, with Bader's analysis of the density", "program": "our DFT code", "known_error": "In our tests on over 100 crystals, our DFT code's and VASP's mean charges of an element differed by 0.01 e in the median, and by about 0.3 e at most, in perchlorates, where our DFT code's match a calculation with all the electrons."}, "notes": ["Sites are numbered by element in the order of the structure's list, and are given only where an element's atoms differ by 0.05 e or more.", "A Bader charge is not an oxidation state: in a salt it's usually smaller, and in an alloy it also counts how the atoms share the space.", "Our own script averages the atoms' charges, and gives any maximum of the density on a bond between two like atoms of a non-metal or metalloid to those atoms.", "The values leave out spin–orbit coupling.", "The remaining notes are on the crystal's structure and ground state.", "The gap in r²SCAN is typically 20 to 30% too narrow, by our tests."], "structure": {"cell": {"a": 3.653, "b": 5.645, "c": 11.299}, "sites": [["Ca", "4i", 0, 0, 0.3209], ["Th", "2a", 0, 0, 0], ["H", "4h", 0, 0.2245, 0.5], ["H", "4j", 0.5, 0, 0.139], ["H", "8l", 0, 0.2637, 0.1557]], "relaxed_in": "r²SCAN", "starting_structure": "a calculated one from the Alexandria database"}, "values": {"mean_charges_e": {"Ca": 1.5, "Th": 2.23, "H": -0.65}, "charges_of_unlike_sites_e": {"H1": -0.64, "H2": -0.59, "H3": -0.69}, "mean_basin_volumes_Å3": {"Ca": 12.8, "Th": 19.6, "H": 8.9}}, "ground_state": {"method": "r²SCAN", "program": "our DFT code", "energy_above_hull_meV_per_atom": 0, "magnetic_order": "none"}, "run_times": {"this_property": ["Our DFT code, r²SCAN single point with Bader charges (11 atoms, 320 k-points): 6 s on 4 vCPUs (AMD EPYC)."]}}